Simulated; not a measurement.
{"formula": "SrIn3", "space_group": "P6_3/mmc", "property": "Bader charges", "method": {"name": "r²SCAN, with Bader's analysis of the density", "program": "our DFT code", "known_error": "In our tests on over 100 crystals, our DFT code's and VASP's mean charges of an element differed by 0.01 e in the median, and by about 0.3 e at most, in perchlorates, where our DFT code's match a calculation with all the electrons."}, "notes": ["A Bader charge is not an oxidation state: in a salt it's usually smaller, and in an alloy it also counts how the atoms share the space.", "Our own script averages the atoms' charges, and gives any maximum of the density on a bond between two like atoms of a non-metal or metalloid to those atoms.", "Electrons between the atoms, as in an electride, count as an atom's unless the density has a maximum there.", "The remaining notes are on the crystal's structure and ground state.", "A real form can lie above another if it is made at high pressure or temperature. DFT can also misrank two forms, as r²SCAN puts rutile above anatase, and hcp Co above bcc."], "values": {"mean_charges_e": {"Sr": 1.33, "In": -0.44}, "mean_basin_volumes_Å3": {"Sr": 20.9, "In": 31.6}}, "structure": {"cell": {"a": 7.264, "c": 5.065}, "sites": [["Sr", "2c", "1/3", "2/3", 0.25], ["In", "6h", 0.8518, 0.7036, 0.25]], "relaxed_in": "r²SCAN", "starting_structure": "a calculated one from the Materials Project"}, "ground_state": {"method": "r²SCAN", "program": "our DFT code", "energy_above_hull_meV_per_atom": 57, "magnetic_order": "none"}, "notes_on_the_results": {"notes": ["The remaining notes are on the crystal's structure and ground state.", "Another structure of this formula, one from Alexandria in space group Cmcm, lies 19 meV per atom below the crystal."]}, "run_times": {"this_property": ["Our DFT code, r²SCAN single point with Bader charges (8 atoms, 490 k-points): 15 s on 4 vCPUs (AMD EPYC)."]}}